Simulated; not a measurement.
{"formula": "Sr2CaP2", "space_group": "Cmc2_1", "property": "band gap", "method": {"name": "HSE06, without phonons or spin–orbit coupling, but for the values that name the coupling", "program": "dft", "known_error": "In our tests on 150 semiconductors to which it gave 1 to 4 eV, HSE06 missed the measured gap by 0.3 eV on average, and was up to about 1 eV too narrow in ionic ones."}, "notes": ["Coordinates of k are in the reciprocal axes of the conventional cell."], "values": {"band_gap_eV": 2.11, "gap_type": "direct", "valence_top_at": "zone-boundary point k = (0, 1, 0)", "conduction_bottom_at": "zone-boundary point k = (0, 1, 0)", "least_direct_gap_eV": 2.11, "band_gap_with_spin_orbit_eV": 2.11}, "structure": {"cell": {"a": 4.49, "b": 17.116, "c": 7.728}, "sites": [["Sr", "4a", 0, 0.0436, 0], ["Sr", "4a", 0, 0.2034, 0.3419], ["Ca", "4a", 0, 0.4033, 0.1477], ["P", "4a", 0, 0.1792, 0.7453], ["P", "4a", 0, 0.4407, 0.7902]], "relaxed_in": "r²SCAN+rVV10", "starting_structure": "a calculated one, made by putting other elements into a structure from the Materials Project or the Crystallography Open Database and relaxing it with the learned potential PET-OMat"}, "ground_state": {"method": "r²SCAN+rVV10", "program": "dft", "energy_above_hull_meV_per_atom": 23, "band_gap_eV": 1.7, "magnetic_order": "none"}, "notes_on_the_results": {"notes": ["Spin–orbit coupling doesn't change the gap in r²SCAN on this structure, and so is taken not to change HSE06's."]}, "run_times": {"this_property": ["HSE06 single point with band energies (10 atoms, 45 k-points, bands at 4 k-points): 28 s on 16 vCPUs (AMD EPYC).", "r²SCAN single point, 2 runs (10 atoms): 10 s (45 k-points) and 18 s (160 k-points) on 4 vCPUs (AMD EPYC).", "r²SCAN single point with band energies, 3 runs (10 atoms, 45 k-points): from 12 s (bands at 14 k-points) to 29 s (bands at 62 k-points) on 4 vCPUs (AMD EPYC), summing to 53 s.", "r²SCAN+SOC single point with band energies (10 atoms, 45 k-points, with a search for the band edges over many further k-points): 34 s on 16 vCPUs (AMD EPYC).", "Together these used 22 vCPU-minutes.", "Of these, the runs added for a study of the band edges with spin–orbit coupling (methods run: r²SCAN, r²SCAN+SOC) used 14 vCPU-minutes.", "A calculation may also rest on runs that weren't added for it."]}}